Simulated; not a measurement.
{"formula": "HoMoO4Br", "space_group": "P-1", "property": "Bader charges", "method": {"name": "r²SCAN, with Bader's analysis of the density", "program": "our DFT code", "known_error": "In our tests on ten compounds of lanthanides with 4f in the core, our DFT code's charge on the lanthanide was 0.03 to 0.08 e higher than VASP's, and no other element's differed by more."}, "notes": ["Sites are numbered by element in the order of the structure's list, and are given only where an element's atoms differ by 0.05 e or more.", "A Bader charge is not an oxidation state: in a salt it's usually smaller, and in an alloy it also counts how the atoms share the space.", "Our own script averages the atoms' charges, and gives any maximum of the density on a bond between two like atoms of a non-metal or metalloid to those atoms.", "The remaining notes are on the crystal's structure and ground state.", "Ho is calculated as trivalent, with its 4f electrons held in the core, so their moment and levels are left out. Its PAW file is pslibrary's, regenerated with an added f projector that was set by agreement with VASP.", "The gap in r²SCAN is usually too narrow, but the 4f levels that are left out, above all Pr's and Tb's, can really lie inside a wide gap, and make the real one narrower still."], "caution": "The crystal's structure or ground state is in some doubt; see the notes after the results.", "structure": {"cell": {"a": 6.91, "b": 7.196, "c": 10.786, "alpha": 102.96, "beta": 107.88, "gamma": 94.94}, "sites": [["Ho", "2i", 0.1207, 0.337, 0.2339], ["Ho", "2i", 0.1641, 0.1033, 0.7317], ["Mo", "2i", 0.2258, 0.8166, 0.1335], ["Mo", "2i", 0.2714, 0.5864, 0.6264], ["O", "2i", 0.0913, 0.0103, 0.183], ["O", "2i", 0.1439, 0.6321, 0.1988], ["O", "2i", 0.1562, 0.7801, 0.7024], ["O", "2i", 0.1566, 0.7356, 0.9581], ["O", "2i", 0.1669, 0.5045, 0.449], ["O", "2i", 0.2276, 0.3966, 0.6972], ["O", "2i", 0.4632, 0.3458, 0.3318], ["O", "2i", 0.5068, 0.112, 0.7956], ["Br", "2i", 0.2371, -0.0046, 0.4784], ["Br", "2i", 0.3141, 0.2817, 0.0178]], "relaxed_in": "r²SCAN", "starting_structure": "a calculated one from the Materials Project"}, "values": {"mean_charges_e": {"Ho": 2.25, "Mo": 2.77, "O": -1.08, "Br": -0.7}, "charges_of_unlike_sites_e": {"Ho1": 2.29, "Ho2": 2.21, "O1": -1.18, "O2": -1.08, "O3": -1.17, "O4": -1.03, "O5": -1.07, "O6": -1.05, "O7": -1.03, "O8": -1.04}, "mean_basin_volumes_Å3": {"Ho": 13.6, "Mo": 10.6, "O": 15.7, "Br": 35.0}}, "ground_state": {"method": "r²SCAN", "program": "our DFT code", "energy_above_hull_meV_per_atom": 0, "magnetic_order_without_4f_moments": "none"}, "notes_on_the_results": {"notes": ["The remaining notes are on the crystal's structure and ground state.", "Learned potentials relaxed some other structures of this formula and put them higher, and DFT didn't calculate them, so one may still be lower."]}, "run_times": {"this_property": ["Our DFT code, r²SCAN single point with Bader charges (28 atoms, 84 k-points): 30 s on 16 vCPUs (AMD EPYC)."]}}